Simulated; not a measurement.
{"formula": "Na2PbO3", "space_group": "C2/m", "property": "electric field gradients and quadrupole couplings", "method": {"name": "r²SCAN", "program": "dft", "known_error": "In our tests on 74 crystals, 83 quadrupole couplings of various elements lay typically 10% from the measured ones, and within 25% four times in five, though small ones can be far off."}, "notes": ["The gradients are for atoms at rest. Vzz is the tensor's principal value of largest size. A coupling is the size of eQVzz/h, for the isotope's tabulated quadrupole moment Q (Stone, IAEA, INDC(NDS)-0833, 2021). A site's number counts its element's sites in the structure's order.", "Spin–orbit coupling is left out, which can move the gradients at and beside Pb. In our tests it moved some heavy elements' by next to nothing, and Bi's in Bi₂Se₃ by over half.", "We haven't compared a gradient at Pb with measurement, so the known error doesn't cover it.", "The remaining notes are on the crystal's structure and ground state.", "The gap in r²SCAN is typically 20 to 30% too narrow, by our tests."], "values": {"sites": {"Na1": {"Vzz_1e21_V_per_m2": -1.42, "asymmetry": 0.16, "Vzz_axis": "towards a neighbouring O", "isotope": "23Na", "quadrupole_coupling_size_MHz": 3.58, "highest_NQR_line_MHz": 1.8}, "Na2": {"Vzz_1e21_V_per_m2": 0.52, "asymmetry": 0.0, "Vzz_axis": "at 57° to its shortest bond (to O)", "isotope": "23Na", "quadrupole_coupling_size_MHz": 1.3, "highest_NQR_line_MHz": 0.652}, "Na3": {"Vzz_1e21_V_per_m2": 0.76, "asymmetry": 0.77, "Vzz_axis": "towards a neighbouring O", "isotope": "23Na", "quadrupole_coupling_size_MHz": 1.91, "highest_NQR_line_MHz": 1.05}, "Pb": {"Vzz_1e21_V_per_m2": 5.97, "asymmetry": 0.35}, "O1": {"Vzz_1e21_V_per_m2": -8.12, "asymmetry": 0.55, "isotope": "17O", "quadrupole_coupling_size_MHz": 5.02, "highest_NQR_line_MHz": 1.43}, "O2": {"Vzz_1e21_V_per_m2": -8.3, "asymmetry": 0.6, "isotope": "17O", "quadrupole_coupling_size_MHz": 5.14, "highest_NQR_line_MHz": 1.45}}}, "structure": {"cell": {"a": 5.734, "b": 9.918, "c": 5.816, "beta": 109.4}, "sites": [["Na", "2a", 0, 0, 0], ["Na", "2d", 0, 0.5, 0.5], ["Na", "4g", 0, 0.3409, 0], ["Pb", "4h", 0, 0.1672, 0.5], ["O", "4i", 0.2155, 0, 0.7239], ["O", "8j", 0.2441, 0.18, 0.2772]], "relaxed_in": "r²SCAN", "starting_structure": "a calculated one from the Open Quantum Materials Database"}, "ground_state": {"method": "r²SCAN", "program": "dft", "energy_above_hull_meV_per_atom": 0, "magnetic_order": "none"}, "run_times": {"this_property": ["r²SCAN single point with electric field gradients (12 atoms, 256 k-points): 26 s on 4 vCPUs (Intel Xeon)."]}}